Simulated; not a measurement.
{"formula": "Rh2PtCu", "space_group": "I-4m2", "property": "Bader charges", "method": {"name": "r²SCAN, with Bader's analysis of the density", "program": "our DFT code", "known_error": "In our tests on over 100 crystals, our DFT code's and VASP's mean charges of an element differed by 0.01 e in the median, and by about 0.3 e at most, in perchlorates, where our DFT code's match a calculation with all the electrons."}, "notes": ["Sites are numbered by element in the order of the structure's list, and are given only where an element's atoms differ by 0.05 e or more.", "A Bader charge is not an oxidation state: in a salt it's usually smaller, and in an alloy it also counts how the atoms share the space.", "Our own script averages the atoms' charges, and gives any maximum of the density on a bond between two like atoms of a non-metal or metalloid to those atoms.", "Electrons between the atoms, as in an electride, count as an atom's unless the density has a maximum there.", "The values leave out spin–orbit coupling."], "structure": {"cell": {"a": 3.803, "c": 7.533}, "sites": [["Rh", "2a", 0, 0, 0], ["Rh", "2c", 0, 0.5, 0.25], ["Pt", "2b", 0, 0, 0.5], ["Cu", "2d", 0, 0.5, 0.75]], "relaxed_in": "r²SCAN", "starting_structure": "a calculated one from the Alexandria database"}, "values": {"mean_charges_e": {"Rh": 0.04, "Pt": -0.41, "Cu": 0.32}, "charges_of_unlike_sites_e": {"Rh1": 0.01, "Rh2": 0.07}, "mean_basin_volumes_Å3": {"Rh": 14.0, "Pt": 16.3, "Cu": 10.1}}, "ground_state": {"method": "r²SCAN", "program": "our DFT code", "energy_above_hull_meV_per_atom": 39, "magnetic_order": "none"}, "run_times": {"this_property": ["Our DFT code, r²SCAN single point with Bader charges (4 atoms, 3,888 k-points): 37 s on 4 vCPUs (Intel Xeon)."]}}